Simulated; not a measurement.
{"formula": "C14H18Cl2N2O2", "space_group": "P-1", "property": "band gap", "method": {"name": "HSE06, without phonons or spin–orbit coupling, but for the values that name the coupling", "program": "dft", "known_error": "In our tests on crystals of molecules or rare-gas atoms, HSE06's gap was 2 to 4.6 eV narrower than our G₀W₀'s and 3.8 narrower than one measured band gap, though 0.3 above one edge of absorption."}, "notes": ["Coordinates of k are in the reciprocal axes of the conventional cell."], "structure": {"cell": {"a": 5.084, "b": 6.743, "c": 10.247, "alpha": 99.83, "beta": 92.8, "gamma": 91.17}, "sites": [["C", "2i", 0.0018, 0.3397, 0.0707], ["C", "2i", 0.1365, 0.9527, 0.2888], ["C", "2i", 0.1914, 0.5152, 0.9109], ["C", "2i", 0.1943, 0.3555, 0.9801], ["C", "2i", 0.2029, 0.0931, 0.1947], ["C", "2i", 0.2325, 0.6221, 0.3622], ["C", "2i", 0.3089, 0.7697, 0.2743], ["H", "2i", 0.0221, 0.585, 0.3538], ["H", "2i", 0.0717, 0.0934, 0.7247], ["H", "2i", 0.1658, 0.0396, 0.3893], ["H", "2i", 0.1888, 0.8499, 0.8249], ["H", "2i", 0.2906, 0.6896, 0.1718], ["H", "2i", 0.3414, 0.5296, 0.8413], ["H", "2i", 0.3438, 0.2434, 0.964], ["H", "2i", 0.3423, 0.4842, 0.3435], ["H", "2i", 0.5155, 0.8172, 0.2955], ["O", "2i", 0.432, 0.1271, 0.1688], ["N", "2i", 0.0073, 0.8169, 0.8546], ["Cl", "2i", 0.3073, 0.7254, 0.5355]], "relaxed_in": "r²SCAN+rVV10", "starting_structure": "a measured one from the Crystallography Open Database"}, "values": {"band_gap_eV": 4.3, "gap_type": "indirect", "valence_top_at": "Γ", "conduction_bottom_at": "zone-boundary point k = (0.5, 0, −0.5)", "least_direct_gap_eV": 4.49, "least_direct_gap_at": "zone-boundary point k = (0, 0, 0.5)", "band_gap_with_spin_orbit_eV": 4.3}, "ground_state": {"method": "r²SCAN+rVV10", "program": "dft", "energy_above_hull_meV_per_atom": 190, "band_gap_eV": 3.53, "magnetic_order": "none"}, "notes_on_the_results": {"notes": ["Spin–orbit coupling doesn't change the gap in r²SCAN on this structure, and so is taken not to change HSE06's.", "The remaining notes are on the crystal's structure and ground state.", "Its volume ends 6% smaller than in the measured structure from which it began. The calculation leaves out thermal and zero-point expansion."]}, "run_times": {"this_property": ["HSE06 single point with band energies (38 atoms, 18 k-points, bands at 7 k-points): 16 s on 16 vCPUs (AMD EPYC).", "r²SCAN single point, 2 runs (38 atoms): 7 s (32 k-points) and 17 s (120 k-points) on 16 vCPUs (AMD EPYC).", "r²SCAN single point with band energies, 2 runs (38 atoms, 32 k-points): 7 s (bands at 30 k-points) and 13 s (bands at 107 k-points) on 16 vCPUs.", "r²SCAN+SOC single point with band energies (38 atoms, 32 k-points, with a search for the band edges over many further k-points): 18 s on 16 vCPUs (AMD EPYC).", "Together these used 21 vCPU-minutes.", "Of these, the runs added for a study of the band edges with spin–orbit coupling (methods run: r²SCAN, r²SCAN+SOC) used 17 vCPU-minutes.", "A calculation may also rest on runs that weren't added for it."]}}